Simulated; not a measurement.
{"formula": "TiCoPtCu", "space_group": "Pmmm", "property": "magnetic ordering temperature, exchange couplings and magnons", "method": {"name": "r²SCAN linear response, with a classical Monte Carlo", "program": "The DFT code and UppASD 6.0.2"}, "notes": ["The spins are turned slightly, with all the electrons free to relax, and the energy is mapped on E = −Σ J e·e over pairs of unit vectors, so a positive J favours parallel spins.", "The Curie–Weiss temperature is much rougher than an ordering temperature, and can have the wrong sign where couplings compete.", "A coupling's neighbours are the number of such pairs that an atom of its first site has, on average.", "The values leave out spin–orbit coupling.", "The remaining notes are on the crystal's structure and ground state.", "r²SCAN puts the magnetic metals Cr, Fe and Co too low in energy beside many of their compounds, so one that has been made can seem unstable, most of all where that element is among its competing phases.", "r²SCAN can give a metal moments that are too large, or that the real one lacks, and can choose the wrong order."], "caution": "Some of these results are doubtful; see the notes after them.", "values": {"neel_temperature_K": 182, "mean_field_temperature_K": 235, "curie_weiss_temperature_K": -217, "model_keeps_the_order": true, "magnon_bandwidth_meV": 146, "fastest_magnon_speed_km_per_s": 74, "slowest_magnon_speed_km_per_s": 23, "mean_spins_by_hirshfeld_partitioning_μB": {"Co": 1.05}, "chief_couplings": [{"pair": "Co–Co", "distance_Å": 3.53, "neighbours": 2, "spins": "parallel", "J_meV": -4.6}, {"pair": "Co–Co", "distance_Å": 3.77, "neighbours": 2, "spins": "parallel", "J_meV": 0.04}, {"pair": "Co–Co", "distance_Å": 3.92, "neighbours": 2, "spins": "opposed", "J_meV": -11.2}, {"pair": "Co–Co", "distance_Å": 5.16, "neighbours": 4, "spins": "parallel", "J_meV": 0.6}, {"pair": "Co–Co", "distance_Å": 5.27, "neighbours": 4, "spins": "opposed", "J_meV": -5.2}, {"pair": "Co–Co", "distance_Å": 5.43, "neighbours": 4, "spins": "opposed", "J_meV": -3.7}, {"pair": "Co–Co", "distance_Å": 6.48, "neighbours": 8, "spins": "opposed", "J_meV": -0.8}, {"pair": "Co–Co", "distance_Å": 7.83, "neighbours": 2, "spins": "parallel", "J_meV": 2.5}]}, "structure": {"cell": {"a": 3.525, "b": 3.769, "c": 3.915}, "sites": [["Ti", "1a", 0, 0, 0], ["Co", "1f", 0.5, 0.5, 0], ["Pt", "1d", 0.5, 0, 0.5], ["Cu", "1g", 0, 0.5, 0.5]], "relaxed_in": "r²SCAN", "starting_structure": "a calculated one from the Alexandria database"}, "ground_state": {"method": "r²SCAN", "program": "dft", "energy_above_hull_meV_per_atom": 75, "magnetic_order": "antiferromagnetic"}, "notes_on_the_results": {"notes": ["The state that began with all its spins parallel has lost its moments, and lies 12 meV per spin above this order in r²SCAN, which is far less than parallel spins do in the model. So its spins don't follow the model, and none of these values can be relied on.", "In this calculation it is a metal. The moment on Ti (0.23 μB) counts as induced, and not as a spin. Induced moments are by Hirshfeld's partitioning. The spins of Co are given the atoms' own moments, by Hirshfeld's partitioning, since the DFT code's figure for the moment that turns with each is much smaller, or of the other sign. The magnons depend on that choice, and are rough.", "All of one atom's couplings add up to: Co +60.7 meV. In such a sum each counts as positive where it favours this order. The model fades them out between 12 and 24 Å, and each sum is of the faded ones, though the chief couplings are given whole. In the model, parallel spins lie 58 meV per spin above this order, with the structure held.", "In the model this order is stable against every small turn, so no spiral, canting or other order lies lower.", "Moments this small change their size as they turn, which the model leaves out, so the temperatures may be wrong by a factor of two or more.", "The magnons are from linear spin-wave theory without anisotropy. The higher magnons would be broadened by the electrons' spin flips. The model holds these small moments at a fixed size, so its magnons may be far off.", "The response is on a k-mesh of 1,000 points, with a smearing of 0.1 eV.", "A metal's distant couplings converge slowly. In our test on 142 metals of up to 16 atoms, by the force theorem, a k-mesh 1.5 times as fine, with the couplings faded out by 36 Å, changed the mean-field temperature by a median 1%. It changed those stiffnesses and magnon speeds that we would give as values by a median 3%, and one in ten by over 14%, and it reversed the order's stability against small turns in 9 of the metals."]}, "run_times": {"this_property": ["r²SCAN single point (8 atoms, 144 k-points, spin-polarised, light settings): 7 s on 4 vCPUs (AMD EPYC).", "r²SCAN single point with exchange couplings (8 atoms, 1,000 k-points, spin-polarised): 15 min on 8 vCPUs (Intel Xeon).", "UppASD, classical Heisenberg Monte Carlo temperature scan with the model's ground state and spin waves (2 spins and 1,108 couplings per cell, supercells of some thousands of spins): 7.4 min on 2 vCPUs (AMD EPYC).", "Together these used 2.3 vCPU-hours."]}}